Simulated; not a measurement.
{"formula": "PdAu4Zn5", "space_group": "P4/mmm", "property": "optical response and colour of a metal", "method": {"name": "r²SCAN", "program": "dft", "known_error": "In our tests on 21 metals, its reflectance near 633 nm missed the measured one by 4 percentage points in the median, but by 19 to 28 in copper, TiN and AuAl₂, and in an earlier test by 38 in VN."}, "notes": ["The spectrum is that of independent particles, without local fields or spin–orbit coupling. The free electrons' damping isn't calculated, but taken as 0.1 eV. The transitions between bands are smeared by 0.1 eV, and their lifetimes, which would smooth peaks and dips, are left out.", "A reflectance is a flat surface's at normal incidence, and the colour is that of its mirror reflection in daylight. They and ε are means over polarisations. The film is free-standing and has that mean ε, and the sunlight is AM1.5G. The sphere is far smaller than the wavelength, and a value for a range is a mean over photon energy.", "r²SCAN puts the filled d bands of Au too high, so any transitions from them begin too low, in a true metal by some tenths of an eV.", "The lowest plasmon is taken as the first energy at which ε₁ rises through zero with an ε₂ under 2, or under 5 if that zero is sharp. The strongest peak of energy loss can lie far higher. Over 8 eV ε₁ often grazes zero, so the plasmon can be many eV wide, and another zero could have counted. Its energy hasn't been tested against measurement."], "values": {"unscreened_plasma_energy_of_free_electrons_eV": 8.56, "least_unscreened_plasma_energy_over_polarisations_eV": 7.69, "polarisation_of_plasmon_and_onset": "across c", "lowest_plasmon_eV": 11.75, "interband_onset_eV": null, "reflectance_percent": {"450 nm": 59, "550 nm": 64, "633 nm": 83, "650 nm": 86}, "permittivity_at_633_nm": {"ε1": -13, "ε2": 5.3}, "interband_ε2": {"0.5 eV": 80, "0.75 eV": 29, "1 eV": 11, "1.25 eV": 6.7, "1.5 eV": 4.3, "2 eV": 4.8, "3 eV": 8.6, "5 eV": 4.3}, "plasmonic_quality_−ε1/ε2_at_633_nm": 2.5, "colour_CIELAB": {"L*": 86, "a*": 8, "b*": 7, "C*": 10}, "sunlight_absorbed_by_an_opaque_piece_percent": 18, "daylight_through_a_10_nm_film_percent": 40, "width_of_hyperbolic_range_eV": 0.0, "absorption_of_a_small_sphere_in_water_um2_per_um3": {"400 to 700 nm": 22, "700 to 1350 nm": 0.95}, "mean_interband_ε2_from_800_to_2500_nm": 20}, "structure": {"cell": {"a": 3.142, "c": 15.475}, "sites": [["Pd", "1a", 0, 0, 0], ["Au", "2g", 0, 0, 0.1935], ["Au", "2g", 0, 0, 0.3978], ["Zn", "1d", 0.5, 0.5, 0.5], ["Zn", "2h", 0.5, 0.5, 0.0916], ["Zn", "2h", 0.5, 0.5, 0.2956]], "relaxed_in": "r²SCAN", "starting_structure": "a calculated one from the Alexandria database"}, "ground_state": {"method": "r²SCAN", "program": "dft", "energy_above_hull_meV_per_atom": 9, "magnetic_order": "none"}, "notes_on_the_results": {"notes": ["The free electrons' plasma energy is 8.56 eV (9.0 across c and 7.7 along c). The plasmon is given for light polarised across c, where the crystal conducts best. That polarisation's ε₁ first rises through zero at 6.68 eV, but with an ε₂ of 3.6 that is too damped to count as a plasmon. With such a loss a zero counts only if its width is under a fifth of its energy, and this one's width is more than that energy. The lowest zero that is sharp, or has little loss, is the plasmon at 11.75 eV.", "Up to 8 eV, the mean ε₂ of the transitions between bands has a local peak of 9.4 at 2.6 eV. For light polarised across c, the ε₂ of the transitions between bands is already over 1 at 0.3 eV, the lowest energy that is looked at, so no onset is given. A clear window, in which it stays under 1 just above the plasmon, is looked for only where the plasmon lies under 5 eV.", "At 633 nm, depending on the polarisation, it reflects 82% across c and 85% along c, a contrast of 2 points by the unrounded values.", "The absorption of a small sphere of it in water has no strong, clear peak between 0.5 and 5 eV, but rises to 95 μm² per μm³ by 5 eV. The sphere's plasmon needs ε₁ near −3.5 and a small ε₂.", "From 6.27 eV to 6.67 eV, ε₁ is negative for one polarisation and positive for another. But to count as hyperbolic it has to be larger in size than ε₂ in both, and no such range is 0.05 eV wide. Within that stretch it comes nearest at 6.43 eV, where ε is −0.16 + 3.6i across c and 0.16 + 3.6i along c."]}, "run_times": {"this_property": ["r²SCAN single point with independent-particle optics (10 atoms, 392 k-points, 132 bands, k·p interpolation between the k-points): 1.7 min on 4 vCPUs (Intel Xeon)."]}}